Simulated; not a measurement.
{"material": "amorphous Hf₅₈La₂₁Si₂₁ oxide", "nominal_atomic_percent": {"Hf": 20.03, "La": 7.25, "O": 65.46, "Si": 7.25}, "how_its_cells_were_made": "The learned potential PET-MAD-S 1.6 cooled 6 melts of about 100 atoms (starting temperature 4000 to 4400 K) at 88 to 98 K/ps, with its pressure corrected to DFT's, to 45% of their starting temperature, and then to 300 K in a few ps. VASP, in r²SCAN+rVV10 without spin, then relaxed each glass's atoms and volume at 0 K. Springs kept the hot anions from pairing. So fast a quench leaves more disorder than a real glass has, and the composition may really crystallise or unmix.", "cell": "Number 3 of 6. One cell's values scatter about the glass's.", "atoms_in_the_cell": {"Hf": 20, "La": 8, "O": 66, "Si": 7}, "structure": {"method": "A learned potential's quench, last relaxed in r²SCAN+rVV10 by our DFT code.", "cubic_cell_side_angstrom": 11.129, "positions_angstrom": {"Hf": [[9.67, 10.72, 4.89], [7.77, 3.43, 9.52], [7.12, 4.61, 6.56], [5.41, 7.67, 0.94], [7.35, 1.46, 6.21], [1.41, 6.55, 3.16], [3.44, 9.59, 3.84], [1.46, 5.93, 0.11], [9.18, 2.57, 3.74], [1.1, 3.83, 5.65], [4.22, 2.88, 7.0], [10.55, 10.84, 7.98], [4.88, 9.07, 6.83], [9.74, 4.17, 1.02], [4.3, 0.12, 0.76], [3.15, 3.64, 1.71], [1.12, 0.6, 2.5], [7.44, 6.81, 8.93], [1.89, 0.39, 6.07], [9.88, 1.05, 0.1]], "La": [[9.64, 8.35, 1.57], [1.39, 2.73, 9.29], [9.17, 7.11, 5.05], [6.7, 10.04, 3.16], [4.1, 5.77, 8.8], [4.5, 6.29, 4.65], [7.06, 10.33, 10.47], [1.88, 9.19, 10.91]], "O": [[10.59, 0.91, 3.73], [4.33, 7.19, 6.95], [0.07, 5.36, 1.63], [0.28, 10.94, 0.92], [8.59, 10.32, 8.56], [5.34, 8.75, 4.87], [8.28, 1.62, 10.14], [2.67, 7.77, 4.15], [2.17, 5.06, 4.43], [3.44, 10.13, 5.88], [11.04, 7.29, 10.72], [1.77, 10.8, 4.14], [3.01, 2.1, 5.17], [4.66, 8.65, 2.5], [5.45, 1.93, 5.44], [4.07, 2.26, 0.53], [7.07, 8.57, 1.22], [1.62, 10.72, 8.03], [8.08, 3.2, 5.4], [6.99, 5.58, 4.57], [9.13, 4.21, 8.05], [6.74, 2.69, 7.68], [0.13, 10.4, 6.08], [8.47, 6.68, 2.75], [5.13, 4.6, 6.34], [11.05, 5.21, 6.57], [4.49, 0.41, 3.51], [2.77, 0.33, 10.22], [10.91, 7.42, 3.76], [6.58, 5.03, 8.59], [6.18, 3.42, 10.72], [4.57, 9.4, 0.01], [4.03, 9.76, 8.54], [6.14, 0.14, 1.36], [3.45, 1.1, 7.62], [9.18, 0.71, 6.63], [0.81, 2.03, 6.68], [8.0, 0.8, 4.3], [8.9, 10.49, 0.63], [6.74, 8.59, 8.04], [6.58, 10.67, 6.72], [4.45, 3.14, 3.21], [2.59, 4.0, 7.21], [8.16, 4.15, 2.61], [8.98, 9.35, 3.62], [10.93, 9.11, 8.99], [2.43, 4.18, 10.91], [5.34, 0.88, 10.01], [2.74, 7.03, 10.19], [8.75, 9.16, 6.23], [1.42, 7.74, 1.48], [7.74, 6.47, 6.9], [10.73, 3.58, 4.31], [9.82, 6.73, 8.35], [2.72, 10.52, 1.83], [0.45, 4.98, 9.2], [1.75, 2.43, 2.24], [9.46, 2.23, 1.75], [4.21, 3.16, 9.06], [2.85, 5.63, 1.81], [8.65, 8.02, 10.14], [5.94, 5.97, 2.19], [5.82, 7.0, 10.12], [8.6, 4.88, 10.69], [10.82, 3.01, 10.98], [10.9, 0.95, 9.43]], "Si": [[10.44, 5.2, 8.08], [7.74, 9.69, 7.36], [7.33, 5.55, 2.94], [5.0, 2.44, 10.3], [4.36, 1.87, 4.21], [10.15, 7.83, 9.52], [3.1, 11.04, 8.68]]}}, "density": {"method": "The volume that VASP's r²SCAN+rVV10 gave after the learned potential's quench.", "known_error": "It was 4% from the measured density (root mean square) in 45 oxide glasses and dense films.", "g_per_cm3": 7.15}, "thermal_conductivity": {"method": "Calculated by the harmonic theory of Allen and Feldman, in r²SCAN+rVV10 without spin, by our plane-wave PAW DFT code. That relaxed the cell's atoms again at its volume, to 0.003 eV/Å, and found its force constants by perturbation theory, at 500 eV and Γ. They were interpolated to 4×4×4 wavevectors, with the long-ranged forces of the Born charges. A mode's diffusivity sums its couplings to the others by the heat flux, and we gave that sum's delta function a Gaussian's standard deviation of 1.1 meV, which is four spacings of the lower half of the modes. The modes have Bose–Einstein statistics, and the structure is frozen at every temperature. Anharmonicity, the long free paths of sound waves, any electrons' heat and a film's interfaces are left out.", "known_error": "It usually reads low, and it failed its check on films. For about 55 bulk oxide glasses at room temperature, it gave a median 0.8 of the measured value, and 0.65 to 1.1 for eight in ten. About a quarter of those were measured as diffusivities, which we multiplied by our own heat capacities. For 19 oxide and nitride films the median was 0.8 too, but that range was 0.5 to 1.6, and it predicted the changes between one laboratory's films no better than assuming none. In–Zn and In–Ga–Zn oxides read 0.45 to 0.75, and no oxide of Hf or Zr could be checked. Other temperatures are nearly unchecked, and the cold values can be much lower still, as Si₃N₄'s was at 100 K.", "at_300_k_w_per_m_k": 0.666, "along_x_y_and_z_at_300_k_w_per_m_k": [0.641, 0.647, 0.709], "by_temperature_w_per_m_k": {"100 K": 0.358, "150 K": 0.476, "200 K": 0.561, "250 K": 0.622, "300 K": 0.666, "400 K": 0.721, "500 K": 0.752, "600 K": 0.771}}, "dielectric_response": {"method": "Perturbation theory in r²SCAN+rVV10 by our DFT code, on a shifted 2×2×2 mesh, with the ions' part from the harmonic modes at Γ. One soft mode can dominate that part in a cell.", "known_error": "These weren't themselves checked against measurements. In 356 oxide cells both constants were a median 2% above those of a method in VASP, whose static constant erred by about 25% against measured oxides. That one was 1.6 to 1.8 times too high for five of nine films with much La or Zr, and only 0.4 to 0.6 of the four highest measured constants, those of Nb₂O₅, SrTa₂O₆, LaLuO₃ and a bismuth borate.", "electronic_dielectric_constant": 3.82, "static_dielectric_constant": 17.3, "mean_born_charges_e": {"Hf": 4.79, "La": 4.2, "O": -2.32, "Si": 3.39}}, "run_times": ["r²SCAN+rVV10 relaxation, perturbation theory with a field and Allen–Feldman sums in our DFT code (101 atoms): 746 s on 16 vCPUs (AMD EPYC)."]}